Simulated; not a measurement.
{"formula": "LaCuAl4", "space_group": "Cmcm", "property": "plasma frequency and Fermi velocity", "method": {"name": "r²SCAN", "program": "The DFT code and BoltzTraP2 26.3.1", "known_error": "In our tests on 28 metals, its plasma frequencies missed the measured ones by 13% in the median and were mostly too high, most of all in the magnets Fe and FeSn, at 1.7 and 2.6 times the measured."}, "notes": ["BoltzTraP2 interpolated the bands from 436 irreducible k-points. The sums over the Fermi surface are at 300 K, without spin–orbit coupling. The plasma frequency is Drude's, unscreened. All electrons are taken to have one mean free path λ, which isn't calculated. Correlations that make electrons heavier are left out."], "structure": {"cell": {"a": 4.18, "b": 15.935, "c": 6.748}, "sites": [["La", "4c", 0, 0.3877, 0.25], ["Cu", "4c", 0, 0.7288, 0.25], ["Al", "4a", 0, 0, 0], ["Al", "4c", 0, 0.5787, 0.25], ["Al", "8f", 0, 0.1874, 0.0567]], "relaxed_in": "r²SCAN", "starting_structure": "a calculated one from the Alexandria database"}, "values": {"plasma_frequency_eV": 4.12, "rms_fermi_velocity_1e5_m_per_s": 6.63, "resistivity_times_mean_free_path_1e-16_ohm_m2": 21.2, "lowest_plasma_frequency_eV": 3.6, "highest_plasma_frequency_eV": 4.56, "resistivity_times_mean_free_path_along_best_axis_1e-16_ohm_m2": 17.4, "resistivity_times_mean_free_path_along_worst_axis_1e-16_ohm_m2": 24.9}, "ground_state": {"method": "r²SCAN", "program": "dft", "energy_above_hull_meV_per_atom": 44, "magnetic_order": "none"}, "notes_on_the_results": {"notes": ["The plasma frequency is 4.56 eV along a, 4.15 along b and 3.60 along c, with a root mean square of 4.12. On their own k-mesh, these sums have 0.28 states per eV and atom at the Fermi level.", "The resistivity times λ is 17.4 × 10⁻¹⁶ Ω m² along a, 22.7 along b and 24.9 along c, with a harmonic mean of 21.2."]}, "run_times": {"this_property": ["r²SCAN single point with band energies, 5 runs (12 atoms, 200 k-points): from 9 s (bands at 80 k-points) to 15 s (bands at 320 k-points) on 16 vCPUs (AMD EPYC), summing to 62 s.", "BoltzTraP2, band interpolation and Boltzmann transport, 3 runs (12 atoms, 7 bands): from 5 s (80 irreducible k-points) to 7 s (201 irreducible k-points) on 4 vCPUs (AMD EPYC), summing to 18 s.", "Together these used 18 vCPU-minutes."]}}